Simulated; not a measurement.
{"formula": "Ta3SiN4", "space_group": "Pm-3m", "property": "core-level shift in X-ray photoemission", "of": {"line": "Ta 4f", "reference": "tantalum, in space group 229"}, "method": {"name": "r²SCAN without spin–orbit coupling, with a core electron lifted to the Fermi level on one atom in a supercell of 32 atoms, and the valence electrons relaxed (ΔSCF). Our own script subtracts the reference crystal's result", "program": "VASP 6.6.1", "known_error": "In our tests on 43 lines of metals it missed the measured shifts by 0.3 eV on average, and Pd's and Pt's in intermetallics were about 0.6 too high."}, "notes": ["A positive shift is a higher binding energy than the reference's. The initial-state part is from the level's depth in the ground state, and the screening part is positive where the hole is screened less well than in the reference. Satellites, vibrations and surfaces are left out.", "The level's depth is from the crystal's own cell, and the screening part from two runs of the supercell with the same settings, with the hole and without. There the hole's atom is a species of its own, and the others may have softer PAW files.", "The reference was calculated at its measured structure."], "values": {"binding_energy_from_the_fermi_level_eV": 23.95, "binding_energy_shift_eV": 2.35, "initial_state_part_eV": 2.5, "screening_part_eV": -0.15, "counted_from": "the Fermi level", "reference_counted_from": "the Fermi level"}, "structure": {"cell": {"a": 4.391}, "sites": [["Ta", "3c", 0, 0.5, 0.5], ["Si", "1a", 0, 0, 0], ["N", "1b", 0.5, 0.5, 0.5], ["N", "3d", 0.5, 0, 0]], "relaxed_in": "r²SCAN", "starting_structure": "an ordered model of a disordered alloy, made by putting other elements into a structure from the Materials Project or the Crystallography Open Database and relaxing it with the learned potential PET-OMat"}, "ground_state": {"method": "r²SCAN", "program": "our DFT code", "energy_above_hull_meV_per_atom": 782, "magnetic_order": "none"}, "run_times": {"this_property": ["VASP, r²SCAN ground state with its core levels, 2 runs: 19 s (1 atom, 23×23×23 k-mesh) and 33 s (8 atoms, 11×11×11 k-mesh) on 16 vCPUs (AMD EPYC).", "VASP, r²SCAN ΔSCF core-level binding energy from a ground state and a core-hole run, 2 runs (4×4×4 k-mesh): 3.8 min (32 atoms) and 5.0 min (27 atoms) on 16 vCPUs.", "Together these used 2.6 vCPU-hours.", "Its runs, timed or not, include those on its reference."]}}